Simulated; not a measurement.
{"formula": "Sc2Cu2In", "space_group": "P4/mbm", "property": "pair of antisites", "of": {"defect": "Cu and In on each other's sites", "charge": 0}, "method": {"name": "r²SCAN supercell, relaxed in a fixed cell", "program": "dft", "known_error": "It wasn't checked against measurement; in our tests larger cells changed it by up to 0.52 eV, and may change it by more where the two atoms aren't neighbours or leave their sites."}, "notes": ["Two nearby atoms of unlike elements, from among Cu, In and Sc, were exchanged in a supercell of 60 atoms that repeats every 10.2 Å, and all atoms were relaxed in the fixed cell."], "structure": {"cell": {"a": 7.209, "c": 3.444}, "sites": [["Sc", "4g", 0.1681, 0.6681, 0], ["Cu", "4h", 0.377, 0.877, 0.5], ["In", "2b", 0, 0, 0.5]], "relaxed_in": "r²SCAN", "starting_structure": "a calculated one from the Materials Project"}, "values": {"energy_to_exchange_two_nearby_atoms_eV": 1.34}, "ground_state": {"method": "r²SCAN", "program": "dft", "energy_above_hull_meV_per_atom": 0, "magnetic_order": "none"}, "notes_on_the_results": {"notes": ["The cheapest pair that stays exchanged is Cu–In (2.86 Å), whose exchange takes 1.34 eV.", "The mean distance to the atoms that were nearest to each site goes from 2.70 to 2.86 Å with In on Cu's site (6 Sc and 1 Cu, which end at 2.64 to 2.98 Å) and from 3.08 to 3.06 Å with Cu on In's site (8 Sc, 1 In and 3 Cu, which end at 2.65 to 3.35 Å). Those atoms are each site's nearest before the swap, and needn't be so afterwards.", "A learned potential (PET-OMat) gave DFT its first guesses, and found no other low minimum by pushing the atoms around this pair, leaving aside any in which it goes back. Also relaxed: In–Sc (3.19 Å), 0.41 eV higher; Cu–Sc (5.40 Å), 2.18 eV higher; Cu–Sc (5.58 Å), 2.24 eV higher; Cu–Sc (4.95 Å), 2.26 eV higher. Part of that comparison is only on the relaxation's coarser k-points. Cu–Sc (2.73 Å) doesn't count, since on relaxing one of the two atoms goes back to its own site."]}, "run_times": {"this_property": ["The learned potential PET-OMat, relaxations of a supercell with an antisite pair, 2 runs (60 atoms, 3 defect positions): 32 to 53 s each on 16 vCPUs.", "r²SCAN relaxation in a fixed cell, 8 runs (60 atoms, 3×3×3 k-mesh): from 76 s (4 steps) to 12 min (15 steps) on 16 vCPUs, summing to 23 min.", "r²SCAN single point, 16 runs (60 atoms): from 2.8 min to 9.4 min (both of those: 3×3×3 k-mesh, spin-polarised) on 16 vCPUs (AMD EPYC), summing to 73 min.", "r²SCAN single point, 2 runs (10 atoms): 10 s (162 k-points) and 24 s (768 k-points) on 4 vCPUs (AMD EPYC).", "Together these used 26 vCPU-hours.", "Its runs, timed or not, include those on the perfect crystal."]}}